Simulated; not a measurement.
{"material": "Al0.75Sc0.25N with Zr on 6.25% of the cation sites and compensating vacancies on 2.08% of the cation sites, as a (0001) film at -3% biaxial strain", "series": ["Al0.75Sc0.25N with 3 X on cation sites and 1 cation vacancy, in a cell of 48 formula units, as a film at -3% strain: the element X changes", "Al0.75Sc0.25N with 3 Zr on cation sites and 1 cation vacancy, in a cell of 48 formula units, as a film: the strain changes"], "method": "Plane-wave PAW DFT in our DFT code, with static nuclei, in a neutral periodic cell of 48 formula units, Al32Sc12Zr3N48. Structures were searched with the learned potential PET-MAD, which also proposed the steps, and relaxed on r²SCAN+rVV10's forces at the k-point (¼, ¼, ¼). Values in r²SCAN, PBEsol and LDA are each relaxed again in that functional, on its own lattice, and HSE06's are single points on the r²SCAN+rVV10 structures. Energies, gaps and charges are taken on four k-points that include Γ, after a search for lower electronic states, which also tries spin in the main method, and in the others if the gap is narrow. A gap is between the last filled and the first empty level there, a defect's included. The smooth cutoff is centred at 570 eV, or 510 eV in HSE06. The film is a bulk cell with no surfaces, whose plane is held at this strain from the same composition's stress-free wurtzite phase (positive is tensile). Its height is free. The cations are in one fixed quasi-random arrangement. Coordinations are Hoppe's effective ones, with their weighted bond lengths. PET-MAD tried each compensating vacancy or guest anion on each site in turn, separately in each stress-free phase. The layered structure is the wurtzite's own cell, relaxed with each column's mean buckling held at zero, so it needn't be a minimum. Two cells' levels are lined up by the mean electrostatic potential at their N atoms. There is no vibrational, surface or interface energy.", "known_errors": ["The checks against measurements give mean differences, for r²SCAN+rVV10 unless another method is named. Our marks were set beforehand. A value's is in brackets, and changes between compositions or stresses have to be within 50% of their size, with 80% going the right way.", "The lattice constant a, against AlScN and GaScN films: 0.8% off on 13 values (mark 1%); the changes are 31% off; 9 of 9 go the right way. This met our marks.", "The ratio c/a, against AlScN, AlBN, GaScN and ZnMgO films: 0.9% off on 20 values (mark 1.5%); the changes are 33% off; 12 of 12 go the right way. This met our marks.", "The HSE06 gap, against AlScN, AlBN, AlYN and ZnMgO films: 12% off on 13 values (mark 10%); the changes are 39% off; 7 of 8 go the right way. This missed our marks.", "The dopant's share past which rock salt is lower than wurtzite, against where it first appears in films: 33% off on 4 values (mark 25%). This missed our marks. It's 49% against 35 to 40% in AlScN, 37% against 58% in ZnMgO, and 19% against 30% in AlCrN.", "Other dopants weren't checked, nor the effects of vacancies or strain.", "VASP's r²SCAN+rVV10 differs by 1% on 7 energies (of 339 meV per formula unit on average).", "In undoped crystals, on 33 energies (of 350 meV per formula unit on average), the differences from the RPA are 3% for r²SCAN+rVV10, 5% for r²SCAN, 9% for PBEsol, 6% for LDA and 4% for HSE06.", "A doped cell's stress-free phases are searched twice, the second time harder. So a lower form may remain.", "Another quasi-random arrangement of the dopants changed 36 energies between phases by 5% on average, and 27 meV per formula unit at most."], "energy_over_the_wurtzite_phase_meV_per_formula_unit": {"layered hexagonal (held flat)": {"r²SCAN+rVV10": 390.4, "r²SCAN": 395.1, "PBEsol": 343.6, "LDA": 346.7, "HSE06": 383.5, "methods_agree_on_the_sign": "yes"}}, "lowest_of_these": {"r²SCAN+rVV10": "wurtzite", "r²SCAN": "wurtzite", "PBEsol": "wurtzite", "LDA": "wurtzite", "HSE06": "wurtzite"}, "changes": {"from": "Al0.75Sc0.25N with Zr on 6.25% of the cation sites and compensating vacancies on 2.08% of the cation sites, as a (0001) film at 0% biaxial strain", "the layered hexagonal (held flat) phase's energy over the wurtzite phase's, in meV per formula unit": {"r²SCAN+rVV10": 189.8, "r²SCAN": 185.9, "PBEsol": 185.0, "LDA": 191.4, "HSE06": 186.6, "methods_agree_on_the_sign": "yes"}, "the wurtzite phase's gap, in eV": {"r²SCAN+rVV10": -0.14, "r²SCAN": -0.16, "PBEsol": -0.1, "LDA": -0.06, "HSE06": -0.16, "methods_agree_on_the_sign": "yes"}, "the wurtzite phase's last filled and first empty levels, in eV": {"HSE06": [0.11, -0.05]}}, "phases": {"wurtzite": {"search": "PET-MAD relaxed 17 starts, of which 17 kept this phase, and r²SCAN+rVV10 refined 1.", "r²SCAN+rVV10": {"a_A": 3.177, "c_A": 5.098, "c_over_a": 1.604, "mean_u": 0.3888, "least_and_most_buckling_of_a_column_A": [0.08, 0.69], "volume_per_cation_site_A3": 22.29, "by_element": {"Al": {"coordination": 4.0, "bond_A": 1.881, "bader_charge_e": 2.5}, "Sc": {"coordination": 3.9, "bond_A": 2.056, "bader_charge_e": 1.87}, "Zr": {"coordination": 4.4, "bond_A": 2.084, "bader_charge_e": 2.31}, "N": {"coordination": 3.7, "bond_A": 1.919, "bader_charge_e": -2.28}}, "mean_stress_in_the_plane_GPa": -10.2}, "r²SCAN": {"a_A": 3.18, "c_A": 5.11}, "PBEsol": {"a_A": 3.185, "c_A": 5.09}, "LDA": {"a_A": 3.162, "c_A": 5.041}, "gap_eV": {"r²SCAN+rVV10": 2.63, "r²SCAN": 2.63, "PBEsol": 2.3, "LDA": 2.31, "HSE06": 3.43}, "lowest_sites_found": [{"what": "cation vacancy", "bonded_sites": ["N", "N", "N", "N"], "nearest_dopant_A": 3.1}]}, "layered hexagonal (held flat)": {"r²SCAN+rVV10": {"a_A": 3.177, "c_A": 4.714, "c_over_a": 1.484, "mean_u": 0.5, "least_and_most_buckling_of_a_column_A": [0.0, 0.0], "volume_per_cation_site_A3": 20.61, "by_element": {"Al": {"coordination": 3.2, "bond_A": 1.795, "bader_charge_e": 2.51}, "Sc": {"coordination": 3.9, "bond_A": 2.007, "bader_charge_e": 1.85}, "Zr": {"coordination": 4.2, "bond_A": 2.019, "bader_charge_e": 2.3}, "N": {"coordination": 3.1, "bond_A": 1.843, "bader_charge_e": -2.28}}, "mean_stress_in_the_plane_GPa": -37.8}, "r²SCAN": {"a_A": 3.18, "c_A": 4.762}, "PBEsol": {"a_A": 3.185, "c_A": 4.65}, "LDA": {"a_A": 3.162, "c_A": 4.587}, "gap_eV": {"r²SCAN+rVV10": 2.14, "r²SCAN": 2.23, "PBEsol": 1.63, "LDA": 1.55, "HSE06": 2.88}, "last_filled_and_first_empty_levels'_shifts_from_the_wurtzite_phase_eV": {"HSE06": [0.39, -0.16]}}}, "r²SCAN+rVV10_structure_of_the_wurtzite_phase": {"cell_A": [[9.532, 0.0, 0.0], [0.0, 11.007, 0.0], [0.0, 0.0, 10.196]], "fractional_positions": {"Al": "0.0007 0.0041 0.0025; 0.1616 0.2512 0.0026; 0.9994 0.1640 0.2515; 0.1634 0.4074 0.2480; 0.9970 0.9993 0.5033; 0.1540 0.2540 0.5004; 0.9980 0.1618 0.7555; 0.1638 0.4169 0.7559; 0.0000 0.4910 0.9982; 0.1583 0.9235 0.2586; 0.0076 0.4992 0.5053; 0.1616 0.7535 0.5129; 0.9932 0.6699 0.7527; 0.1623 0.9208 0.7502; 0.3293 0.1728 0.2654; 0.5000 0.4084 0.2600; 0.5090 0.2470 0.4957; 0.3305 0.4958 0.0070; 0.4975 0.7579 0.9996; 0.5051 0.9237 0.2610; 0.5134 0.7532 0.5028; 0.5008 0.9163 0.7456; 0.8391 0.2446 0.0035; 0.6670 0.1617 0.2572; 0.6732 0.9970 0.5049; 0.8375 0.2333 0.5038; 0.6711 0.1553 0.7501; 0.8373 0.7588 0.9975; 0.8338 0.9253 0.2580; 0.8301 0.7523 0.5061; 0.6734 0.6855 0.7535; 0.8416 0.9184 0.7482", "Sc": "0.1610 0.7503 0.9845; 0.3278 0.0026 0.0118; 0.5002 0.2496 0.0037; 0.3306 0.9950 0.4861; 0.3271 0.1668 0.7355; 0.5032 0.4154 0.7286; 0.3361 0.6728 0.2473; 0.3357 0.4971 0.4852; 0.3383 0.6667 0.7434; 0.6717 0.9935 0.9964; 0.8205 0.4094 0.2786; 0.6623 0.6711 0.2492", "Zr": "0.9987 0.6684 0.2512; 0.8365 0.4121 0.7080; 0.6731 0.5052 0.9732", "N": "0.9988 0.0025 0.1905; 0.1642 0.2451 0.1912; 0.0017 0.1592 0.4376; 0.1515 0.4113 0.4299; 0.0028 0.0023 0.6892; 0.1416 0.2599 0.6872; 0.0016 0.1657 0.9435; 0.1665 0.4167 0.9443; 0.0013 0.4911 0.1858; 0.1637 0.7662 0.1872; 0.0001 0.6651 0.4546; 0.1447 0.9074 0.4404; 0.0167 0.5130 0.6914; 0.1526 0.7572 0.7026; 0.9800 0.6535 0.9413; 0.1562 0.9266 0.9339; 0.3303 0.0046 0.2263; 0.4993 0.2421 0.2081; 0.3268 0.1806 0.4535; 0.5061 0.4042 0.4407; 0.3311 0.9857 0.6906; 0.5178 0.2361 0.6823; 0.3201 0.1734 0.9394; 0.4867 0.4205 0.9361; 0.3311 0.4863 0.1967; 0.4969 0.7726 0.1817; 0.3336 0.6871 0.4552; 0.5175 0.9152 0.4431; 0.3189 0.4917 0.6865; 0.5152 0.7572 0.6873; 0.3450 0.6587 0.9533; 0.4917 0.9129 0.9297; 0.6678 0.0013 0.2009; 0.8317 0.2383 0.1922; 0.6720 0.1595 0.4423; 0.8514 0.4012 0.4859; 0.6708 0.9931 0.6951; 0.8331 0.2230 0.6881; 0.6793 0.1690 0.9344; 0.8509 0.4009 0.9347; 0.6543 0.4909 0.1829; 0.8371 0.7682 0.1823; 0.6732 0.6822 0.4406; 0.8369 0.9177 0.4448; 0.6742 0.5201 0.7487; 0.8380 0.7559 0.6922; 0.6680 0.6944 0.9449; 0.8534 0.9145 0.9329"}}, "run_times": ["one phase's search with PET-MAD, and its r²SCAN+rVV10 relaxations in our DFT code, 2 runs (95 atoms): 313 to 456 s each on 8 vCPUs (AMD EPYC).", "one phase's r²SCAN+rVV10 relaxations in our DFT code as a clamped film, with starts and steps from PET-MAD (95 atoms): 133 s on 8 vCPUs (Intel Xeon).", "one route's r²SCAN+rVV10 relaxations and elastic bands in our DFT code, with starts and steps from PET-MAD (95 atoms): 1,014 s on 8 vCPUs (AMD EPYC 9755).", "r²SCAN+rVV10 single points in our DFT code, with a search for lower electronic states and Bader charges (95 atoms): 541 s on 8 vCPUs (AMD EPYC 9755).", "the phases, bands and saddle relaxed again in r²SCAN, in our DFT code, with steps from PET-MAD (95 atoms): 564 s on 8 vCPUs (AMD EPYC 9755).", "r²SCAN single points in our DFT code, with a search for lower electronic states (95 atoms): 254 s on 8 vCPUs (AMD EPYC 9755).", "the phases, bands and saddle relaxed again in PBEsol, in our DFT code, with steps from PET-MAD (95 atoms): 482 s on 8 vCPUs (AMD EPYC 9755).", "PBEsol single points in our DFT code, with a search for lower electronic states (95 atoms): 48 s on 8 vCPUs (AMD EPYC 9755).", "the phases, bands and saddle relaxed again in LDA, in our DFT code, with steps from PET-MAD (95 atoms): 736 s on 8 vCPUs (AMD EPYC 9755).", "LDA single points in our DFT code, with a search for lower electronic states (95 atoms): 69 s on 8 vCPUs (AMD EPYC 9755).", "HSE06 single points in our DFT code, with a search for lower electronic states (95 atoms): 27 s on one H100."]}